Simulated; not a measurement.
{"material": "P6₃22 Ni₃N(0001) on Fm-3m LaMg₃(111)", "family": "joints between two conductors", "design": {"substrate": "LaMg3", "film": "Ni3N", "fit": 1}, "method": "One abrupt interface between two stoichiometric slabs in vacuum, at 0 K, with the film strained to the substrate. Indices are on the axes of each space group's standard setting. Each crystal was relaxed beforehand in r²SCAN+rVV10 in VASP. The learned potential PET-MAD ranked its faces and endings, and with D3 chose the arrangement, and but for magnetic metals and some other magnets set the film's thinning and inner displacements and each slab's far face, which DFT holds as they are. r²SCAN+rVV10 in our DFT code (PAW, 480 eV, dipole correction) relaxed up to 6 Å on each side of the interface, and the same atoms of each slab alone, for up to three pairs of endings. The values are those of the pair with the highest work of separation less the cost of its two cuts, which is the potential's less what the bare slabs gain in DFT.", "check_against_measurements": {"summary": "The works were compared with published values for 30 pairs. The 6 pairs of solid elements, whose values rest on estimated surface energies, were 0.27 J/m² off (root mean square), but the 24 of a metal on a carbide, nitride or boride, mostly measured as liquid drops and then raised by 28% (the median by which the solid metals' calculated surface energies exceed their liquids' measured surface tensions), were 1.3 J/m² too high on average, and their differences hardly beat predicting none (1.15 against 1.26 J/m²). The work functions of 41 faces, nearly all of elements, were 0.31 eV off, and 0.11 eV too low on average. Works between other compounds, and the distance, are unchecked. About a fifth of the library was added after this comparison: most of its magnets, ordered alloys and semimetals, every crystal of over 24 atoms, and those with Pr, Nd or a noble gas.", "properties": {"work of separation": {"bar": "missed, with an error in a change of 1.18 J/m², against a bar of 0.45 and 1.44 for predicting no change", "least_change_taken_as_resolved": "1.45 J/m²"}, "contact potential": {"bar": "missed, with an error in a change of 0.41 eV, against a bar of 0.30 and 0.82 for predicting no change", "least_change_taken_as_resolved": "0.45 eV"}}}, "warnings": ["Nothing tests how far the two crystals would react in time, or whether this interface could be grown. Other faces, endings or oxygen contents can give very different values."], "caution": "Some of these results are doubtful; see the notes after them.", "substrate": {"formula": "LaMg3", "space_group": "Fm-3m", "lattice_lengths_A": [7.47, 7.47, 7.47], "face": "(111)", "cells_in_the_ending": 1, "outer_planes_before_relaxing": "La, Mg at 1.1 Å, Mg at 2.2 Å", "on_the_relaxed_bare_face": "each element's outermost atom lies at a depth of 0.0 Å for Mg and 0.9 Å for La", "bare_work_function_eV": 3.15}, "film": {"formula": "Ni3N", "space_group": "P6_322", "lattice_lengths_A": [4.57, 4.57, 4.228], "face": "(0001)", "cells_in_the_ending": 1, "outer_planes_before_relaxing": "N, Ni₃ at 1.1 Å, N at 2.1 Å", "on_the_relaxed_bare_face": "each element's outermost atom lies at a depth of 0.0 Å for N and 0.9 Å for Ni", "note": "The lattice lengths are the unstrained crystal's, and the bare levels the strained film's.", "bare_work_function_eV": 5.62}, "fit": "4 cells of Ni₃N(0001) on 3 of LaMg₃(111), with [11-20] along [1-21], in 72.5 Å² and 132 atoms; the film is strained by +0.1% and +0.1% in the plane and +0.0% along its normal", "values": {"work_of_separation_J_per_m2": 3.58, "shortest_distance_across_A": 2.05, "contact_potential_eV": 2.47}, "standard_errors": {}, "definitions": {"work_of_separation_J_per_m2": "The energy to part the interface into two relaxed slabs, with the film still strained.", "shortest_distance_across_A": "The shortest distance between an atom of the substrate and one of the film.", "contact_potential_eV": "The film's work function less the substrate's, on the bare faces that join."}, "search": ["the learned potential PET-MAD, with D3's dispersion, relaxed 96 placings of 6 pairs of endings, and has a work of separation of 3.78 J/m² for this one", "LaMg₃ ends, before relaxing and in one cell of its face, in La, Mg at 1.1 Å, Mg at 2.2 Å", "Ni₃N ends, before relaxing and in one cell of its face, in N, Ni₃ at 1.1 Å, N at 2.1 Å", "Ni₃N is chiral, and the search may have laid it in either hand"], "other_endings": ["in the same DFT with LaMg₃ ending in Mg, La at 1.1 Å, Mg at 2.2 Å, which ranks 0.30 J/m² behind: contact potential +1.89 eV and work of separation 3.31 J/m², with a bare work function of 3.73 eV for LaMg₃ and N–Mg nearest across (its joined cell's furthest atom, of N, moved 0.98 Å; less sure, for the start of a reaction or of mixing)", "in the same DFT with LaMg₃ ending in Mg, La at 1.1 Å, Mg at 2.2 Å and Ni₃N ending in Ni₃, N at 1.1 Å, Ni₃ at 2.1 Å, which ranks 0.43 J/m² behind: contact potential +1.57 eV and work of separation 3.20 J/m², with a bare work function of 3.73 eV for LaMg₃, a bare work function of 5.30 eV for Ni₃N and Ni–Mg nearest across (its joined cell's furthest atom, of Mg, moved 0.46 Å)"], "bonding": "shortest distance across 2.05 Å (N–Mg, the film's atom first); contacts within 1.17 times their covalent radii and 0.7 Å of both atoms' shortest: N–Mg 5.5 per nm² at 2.05–2.12 Å, N–La 8.3 per nm² at 2.39–2.65 Å, Ni–Mg 5.5 per nm² at 2.47–2.72 Å, Ni–La 9.7 per nm² at 2.51–2.99 Å", "structure": {"cell_A": [[0.0, 9.148, 0.0], [-7.923, -4.574, 0.0], [0.0, 0.0, 38.4]], "symbols": "Mg Mg Mg La Mg Mg Mg La Mg Mg Mg La Mg Mg Mg La Mg Mg Mg La Mg Mg Mg La Mg Mg Mg La Mg Mg Mg La Mg Mg Mg La Ni Ni Ni N Ni Ni Ni N Ni Ni Ni N Ni Ni Ni N Ni Ni Ni N Ni Ni Ni N Ni Ni Ni N Ni Ni Ni N Ni Ni Ni N Ni Ni Ni N Ni Ni Ni N Ni Ni Ni N Ni Ni Ni N Ni Ni Ni N Ni Ni Ni N Ni Ni Ni N Ni Ni Ni N Ni Ni Ni N Ni Ni Ni N Ni Ni Ni N Ni Ni Ni N Ni Ni Ni N Ni Ni Ni N Ni Ni Ni N", "substrate_atoms": 36, "positions_from_the_learned_potential_A": [[-2.64, 1.53, 6.99], [-5.28, 3.05, 8.24], [-5.28, 0.0, 8.52], [-2.64, 1.53, 10.08], [-5.28, 3.05, 11.28], [-5.28, 0.0, 12.26], [-2.64, 1.52, 13.33], [-5.28, 2.99, 14.44], [-5.34, -0.03, 15.68], [-2.59, 1.61, 16.3], [-5.77, 5.47, 19.1], [-5.32, 1.96, 18.55], [-5.28, -3.04, 6.99], [-7.92, -1.52, 8.24], [-7.92, 4.58, 8.52], [-5.28, -3.04, 10.08], [-7.92, -1.52, 11.28], [0.0, 0.0, 12.26], [-5.28, -3.05, 13.33], [-0.02, 3.06, 14.52], [-7.82, 4.58, 15.63], [-5.26, 6.0, 16.28], [-7.39, -1.33, 18.1], [-0.92, -0.21, 18.79], [-7.92, 1.53, 6.99], [-2.64, 7.63, 8.24], [-2.64, 4.58, 8.52], [-7.92, 1.53, 10.08], [-2.64, -1.52, 11.28], [-2.64, 4.57, 12.26], [-7.92, 1.52, 13.33], [-2.62, -1.46, 14.66], [-2.68, 4.56, 15.51], [-0.1, 6.07, 16.33], [-4.16, -1.25, 18.31], [-2.49, 4.84, 18.87], [-0.72, 6.0, 31.4], [-3.49, 1.46, 31.41], [-2.08, -0.73, 31.41], [-2.1, 6.82, 30.58], [-2.08, 0.72, 29.39], [-3.42, -1.58, 29.39], [-0.78, 7.59, 29.39], [-3.42, -0.04, 28.36], [-0.78, 6.03, 27.31], [-3.44, 1.5, 27.31], [-2.07, -0.79, 27.3], [-2.1, 6.82, 26.26], [-2.1, 0.7, 25.2], [-3.44, -1.57, 25.21], [-0.76, 7.6, 25.22], [-3.44, -0.06, 24.12], [-0.75, 5.99, 23.21], [-3.51, 1.48, 23.1], [-2.07, -0.81, 23.11], [-2.07, 6.78, 22.1], [-2.21, 0.67, 21.09], [-3.21, -1.68, 20.8], [-0.67, 7.41, 21.09], [-3.23, -0.07, 19.73], [-4.68, -0.86, 31.4], [-7.45, 3.74, 31.41], [-6.04, 1.55, 31.41], [-6.06, -0.04, 30.58], [-6.04, 3.0, 29.39], [-7.38, 0.71, 29.39], [-4.74, 0.73, 29.39], [-7.38, 2.24, 28.36], [-4.74, -0.83, 27.31], [-7.4, 3.78, 27.31], [-6.03, 1.5, 27.3], [-6.06, -0.04, 26.26], [-6.03, 2.98, 25.22], [-7.39, 0.69, 25.2], [-4.75, 0.73, 25.18], [-7.33, 2.23, 24.15], [-4.76, -0.83, 23.03], [-7.37, 3.79, 23.13], [-6.09, 1.45, 22.96], [-6.09, -0.09, 21.86], [-6.18, 3.25, 20.85], [-7.28, 0.74, 20.66], [-4.66, 0.45, 20.83], [-7.45, 2.36, 19.69], [-4.68, 3.72, 31.4], [-7.45, -0.83, 31.41], [-6.04, -3.02, 31.41], [-6.06, 4.53, 30.58], [-6.04, -1.57, 29.39], [-7.38, -3.87, 29.39], [-4.74, 5.31, 29.39], [-7.38, -2.33, 28.36], [-4.74, 3.74, 27.31], [-7.4, -0.79, 27.31], [-6.03, -3.08, 27.3], [-6.06, 4.53, 26.26], [-6.05, -1.56, 25.19], [-7.4, -3.85, 25.2], [-4.74, 5.34, 25.22], [-7.39, -2.3, 24.12], [-4.76, 3.71, 23.15], [-7.42, -0.81, 22.97], [-6.0, -3.0, 23.12], [-6.03, 4.61, 22.12], [-6.23, -1.57, 20.69], [-7.47, -3.81, 21.19], [-4.52, 5.29, 21.2], [-7.51, -2.66, 19.71], [-0.72, 1.43, 31.4], [-3.49, 6.03, 31.41], [-2.08, 3.84, 31.41], [-2.1, 2.24, 30.58], [-2.08, 5.29, 29.39], [-3.42, 2.99, 29.39], [-0.78, 3.02, 29.39], [-3.42, 4.53, 28.36], [-0.78, 1.46, 27.31], [-3.44, 6.07, 27.31], [-2.07, 3.78, 27.3], [-2.1, 2.24, 26.26], [-2.08, 5.27, 25.23], [-3.46, 2.98, 25.22], [-0.77, 3.04, 25.21], [-3.43, 4.52, 24.18], [-0.84, 1.49, 23.13], [-3.41, 6.09, 23.17], [-2.11, 3.71, 23.16], [-2.15, 2.25, 22.02], [-1.92, 5.13, 21.26], [-3.47, 2.97, 20.98], [-0.88, 2.86, 20.75], [-4.56, 3.91, 19.74]], "relaxed_positions_A": [[-2.64, 1.53, 6.99], [-5.28, 3.05, 8.24], [-5.28, 0.0, 8.52], [-2.64, 1.53, 10.08], [-5.28, 3.05, 11.28], [-5.28, 0.0, 12.26], [-2.64, 1.52, 13.33], [-5.3, 3.01, 14.52], [-5.35, -0.0, 15.67], [-2.62, 1.62, 16.28], [-5.75, 5.46, 19.07], [-5.31, 1.94, 18.61], [-5.28, -3.04, 6.99], [-7.92, -1.52, 8.24], [-7.92, 4.58, 8.52], [-5.28, -3.04, 10.08], [-7.92, -1.52, 11.28], [0.0, 0.0, 12.26], [-5.28, -3.05, 13.33], [-0.04, 3.08, 14.54], [-7.88, 4.6, 15.58], [-5.27, 6.02, 16.27], [-7.39, -1.36, 18.11], [-0.93, -0.18, 18.8], [-7.92, 1.53, 6.99], [-2.64, 7.63, 8.24], [-2.64, 4.58, 8.52], [-7.92, 1.53, 10.08], [-2.64, -1.52, 11.28], [-2.64, 4.57, 12.26], [-7.92, 1.52, 13.33], [-2.65, -1.46, 14.63], [-2.68, 4.59, 15.51], [-0.11, 6.11, 16.35], [-4.16, -1.24, 18.33], [-2.5, 4.83, 18.84], [-0.71, 6.0, 31.44], [-3.48, 1.45, 31.44], [-2.07, -0.74, 31.44], [-2.09, 6.81, 30.61], [-2.08, 0.71, 29.43], [-3.42, -1.59, 29.43], [-0.78, 7.59, 29.43], [-3.41, -0.05, 28.39], [-0.77, 6.02, 27.34], [-3.43, 1.49, 27.34], [-2.07, -0.8, 27.34], [-2.09, 6.81, 26.29], [-2.1, 0.7, 25.24], [-3.44, -1.57, 25.24], [-0.76, 7.59, 25.24], [-3.43, -0.07, 24.15], [-0.76, 6.01, 23.23], [-3.48, 1.48, 23.14], [-2.07, -0.81, 23.11], [-2.09, 6.77, 22.11], [-2.22, 0.71, 21.09], [-3.21, -1.68, 20.8], [-0.7, 7.39, 21.09], [-3.25, -0.08, 19.74], [-4.68, -0.87, 31.44], [-7.44, 3.74, 31.44], [-6.03, 1.55, 31.44], [-6.05, -0.05, 30.61], [-6.04, 3.0, 29.43], [-7.38, 0.7, 29.43], [-4.74, 0.73, 29.43], [-7.37, 2.24, 28.39], [-4.73, -0.84, 27.34], [-7.4, 3.78, 27.34], [-6.03, 1.49, 27.34], [-6.05, -0.05, 26.29], [-6.02, 2.98, 25.24], [-7.37, 0.69, 25.22], [-4.75, 0.72, 25.21], [-7.32, 2.22, 24.17], [-4.76, -0.83, 23.07], [-7.36, 3.77, 23.15], [-6.07, 1.44, 22.99], [-6.09, -0.12, 21.9], [-6.21, 3.22, 20.89], [-7.28, 0.75, 20.74], [-4.66, 0.41, 20.89], [-7.44, 2.35, 19.72], [-4.68, 3.71, 31.44], [-7.44, -0.84, 31.44], [-6.03, -3.03, 31.44], [-6.05, 4.52, 30.61], [-6.04, -1.58, 29.43], [-7.38, -3.88, 29.43], [-4.74, 5.3, 29.43], [-7.37, -2.34, 28.39], [-4.73, 3.74, 27.34], [-7.4, -0.8, 27.34], [-6.03, -3.09, 27.34], [-6.05, 4.52, 26.29], [-6.05, -1.57, 25.22], [-7.4, -3.86, 25.24], [-4.74, 5.32, 25.25], [-7.39, -2.31, 24.16], [-4.75, 3.71, 23.17], [-7.41, -0.83, 23.0], [-6.0, -3.04, 23.17], [-6.03, 4.58, 22.14], [-6.24, -1.55, 20.68], [-7.43, -3.81, 21.2], [-4.55, 5.3, 21.22], [-7.5, -2.67, 19.72], [-0.71, 1.42, 31.44], [-3.48, 6.02, 31.44], [-2.07, 3.83, 31.44], [-2.09, 2.23, 30.61], [-2.08, 5.28, 29.43], [-3.42, 2.99, 29.43], [-0.78, 3.01, 29.43], [-3.41, 4.52, 28.39], [-0.77, 1.45, 27.34], [-3.43, 6.06, 27.34], [-2.07, 3.77, 27.34], [-2.09, 2.24, 26.29], [-2.07, 5.26, 25.26], [-3.44, 2.97, 25.25], [-0.77, 3.03, 25.24], [-3.42, 4.52, 24.21], [-0.82, 1.48, 23.15], [-3.42, 6.09, 23.2], [-2.08, 3.72, 23.18], [-2.12, 2.26, 22.04], [-1.94, 5.13, 21.28], [-3.42, 3.0, 21.02], [-0.84, 2.87, 20.79], [-4.55, 3.89, 19.77]], "largest_force_eV_per_A": 0.033}, "notes_on_the_results": {"warnings": ["The joined cell has rearranged, moving an atom of Mg in LaMg₃ by 2.8 Å and an atom of N in Ni₃N by 1.3 Å, and another search could end elsewhere.", "The crystals have begun to react or mix, and the values include that. These atoms have lost at least half of their shortest bonds to their own crystal, and are bonded to the other: 1 Ni of Ni₃N (from N to La).", "Alone, the slab of LaMg₃ has rearranged, moving an atom of Mg by 3.6 Å. Its bare levels are that slab's, and the work is measured against it."]}, "run_times": ["structure search with the learned potential PET-MAD and D3 (132 atoms): 432 s on 16 vCPUs (AMD EPYC).", "r²SCAN+rVV10 relaxation of a slab in our DFT code, 7 runs (36 to 132 atoms): 77 to 674 s each on 16 vCPUs (Intel Xeon).", "r²SCAN+rVV10 single point of a slab in our DFT code, 7 runs (36 to 132 atoms): 44 to 439 s each on 16 vCPUs (Intel Xeon)."]}